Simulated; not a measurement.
{"formula": "Cd3Te2S", "space_group": "P3m1", "property": "large polarons", "method": {"name": "r²SCAN+rVV10, by Fröhlich's model and Feynman's solution of it, from the band masses, the Born charges and the vibrations at Γ, with the response to a field in r²SCAN", "program": "dft", "known_error": "In our tests on six simple semiconductors and halides, the electrons' coupling lay within 20% of the value that follows from measurements in five (listed by Devreese, arXiv:cond-mat/0004497) and was half of it in CuCl (whose measured phonon we took from memory), and holes, edges of d or f bands and compounds of Pb, Bi or Po weren't tested."}, "notes": ["Spin–orbit coupling is left out. Where an edge is made of the levels of Te, other than s levels, it can change that carrier's mass severalfold, and the other values change with the mass.", "Masses are in electron masses, at the polar phonons' energy from each band edge, and α is the Fröhlich coupling. The model leaves out short-range forces, which can trap a carrier whatever its α.", "The remaining notes are on the crystal's structure and ground state.", "The ground state's two gaps alone don't show whether spin–orbit coupling has inverted the bands.", "Without spin–orbit coupling, a narrow gap in r²SCAN+rVV10 of a compound of Sb, Te, Hg or Tl can be too wide as well as too narrow.", "With spin–orbit coupling a gap in r²SCAN+rVV10 is usually too narrow, unless the bands are inverted, so it needn't be nearer the real one than the gap without."], "caution": "Some of these results are doubtful; see the notes after them.", "values": {"electron_frohlich_coupling": 0.351, "electron_polaron_binding_meV": 8.9, "electron_polaron_mass_m_e": 0.11, "hole_frohlich_coupling": 0.797, "hole_polaron_binding_meV": 20, "hole_polaron_mass_m_e": 0.68, "mean_longitudinal_polar_phonon_meV": 25}, "structure": {"cell": {"a": 4.448, "c": 10.931}, "sites": [["Cd", "1a", 0, 0, 0], ["Cd", "1b", "1/3", "2/3", 0.356], ["Cd", "1c", "2/3", "1/3", 0.6456], ["Te", "1a", 0, 0, 0.7436], ["Te", "1b", "1/3", "2/3", 0.0978], ["S", "1c", "2/3", "1/3", 0.4141]], "relaxed_in": "r²SCAN+rVV10", "starting_structure": "a calculated one from the Alexandria database"}, "ground_state": {"method": "r²SCAN+rVV10", "program": "dft", "energy_above_hull_meV_per_atom": 45, "magnetic_order": "none"}, "notes_on_the_results": {"notes": ["ε∞ is 7.12 and ε₀ is 10.6, and 1/ε∞ − 1/ε₀, as a mean over directions, is 0.0463. The longitudinal polar modes that screen most lie between 20 and 34 meV.", "Electrons, at Γ: the conductivity mass is 0.11, and α uses ⟨√m⟩² = 0.11. Summed over the polar modes, α is 0.35, and with a mean phonon of 25 meV the length √(ħ/2mω) is 37.7 Å. The polaron is bound by 8.9 meV, and its mass is 0.11.", "Holes, at Γ: the conductivity mass is 0.57, and α uses ⟨√m⟩² = 0.55, over 2 bands. Summed over the polar modes, α is 0.80, and with a mean phonon of 25 meV the length √(ħ/2mω) is 16.5 Å. The polaron is bound by 20.4 meV, and its mass is 0.68. With the band's anisotropy, the coupling is taken to add to the polaron's mass as α = 0.95 would in a round band. By direction and band, the masses run from about 0.082 to 4.4 or more, so one mass stands for them only roughly.", "With so narrow a calculated gap, ε∞ and a light band's mass can be far off, and the polarons' values with them.", "Spin–orbit coupling may invert the bands, and these values, which leave it out, could then be far off."]}, "run_times": {"this_property": ["r²SCAN+rVV10 finite-difference Γ-point phonons with their ground state (6 atoms, 243 k-points): 3.1 min on 4 vCPUs (Intel Xeon 6975P-C).", "r²SCAN DFPT permittivity and Born charges with their ground state (6 atoms, 243 k-points, further k-points of its own for the field's response): 2.4 min on 4 vCPUs (Intel Xeon 6975P-C).", "r²SCAN+rVV10 single point with band energies (6 atoms, 144 k-points, bands at 56 k-points): 17 s on 4 vCPUs (AMD EPYC).", "Together these used 23 vCPU-minutes."]}}